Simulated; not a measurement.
{"formula": "MnIn2Cl4", "space_group": "Pbam", "property": "band gap", "method": {"name": "HSE06, without phonons or spin–orbit coupling", "program": "dft", "known_error": "We have no test on such magnets, and in our tests on 44 magnetic insulators of 3d metals HSE06 missed the measured gap by 0.7 eV on average."}, "notes": ["HSE06 with spin–orbit coupling isn't set up here for magnets.", "Spin–orbit coupling, which is left out, may change this gap.", "Coordinates of k are in the reciprocal axes of the conventional cell.", "The remaining notes are on the crystal's structure and ground state.", "r²SCAN+U+rVV10 can choose the wrong magnetic order, or give one to a crystal that really has none."], "structure": {"cell": {"a": 8.559, "b": 11.319, "c": 3.797}, "sites": [["Mn", "2a", 0, 0, 0], ["In", "4h", 0.0699, 0.332, 0.5], ["Cl", "4g", 0.1451, 0.8083, 0], ["Cl", "4h", 0.1713, 0.0808, 0.5]], "relaxed_in": "r²SCAN+U+rVV10 (U = 1.7 eV on Mn)", "starting_structure": "a calculated one from the Alexandria database"}, "values": {"band_gap_eV": 1.92, "gap_type": "direct", "valence_top_at": "zone-boundary point k = (0, 0, 0.5)", "conduction_bottom_at": "zone-boundary point k = (0, 0, 0.5)", "least_direct_gap_eV": 1.92, "band_gap_with_spin_orbit_eV": null, "sizes_of_the_largest_moments_within_atomic_spheres_μB": {"Mn": 4.48}}, "ground_state": {"method": "r²SCAN+U+rVV10", "program": "dft", "energy_above_hull_meV_per_atom": 8, "band_gap_eV": 1.53, "magnetic_order": "antiferromagnetic"}, "run_times": {"this_property": ["HSE06 single point with band energies (14 atoms, 24 k-points, bands at 3 k-points, spin-polarised): 27 s on 16 vCPUs (AMD EPYC).", "PBEsol+U single point (14 atoms, 6 k-points, spin-polarised): 19 s on 4 vCPUs (Intel Xeon).", "HSE06 single point (14 atoms, 24 k-points, spin-polarised): 22 s on 16 vCPUs (AMD EPYC).", "Together these used 14 vCPU-minutes."]}}